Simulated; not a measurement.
{"title": "Mn dissolved in HfC", "series": ["Guests in HfC, between the sites", "Guests in HfC, on the C site", "Guests in HfC, on the Hf site", "Mn in conducting carbides, between the sites", "Mn in conducting carbides, on a metal's site", "Mn in conducting carbides, on a non-metal's site"], "method": "Plane-wave PAW DFT in our DFT code, in a neutral periodic cell of the ideal crystal, of fixed size, at 0 K, with no zero-point energy or spin–orbit coupling. The learned potentials PET-MAD-S 1.6 and PET-OMat-S 1.0 proposed starting structures, and give none of the values. r²SCAN relaxed them with quicker settings: a 2×2×2 k-mesh, a smearing of 0.2 eV, coarser grids, larger cores for a host's late metals, and plane waves that fade out around 390 eV. r²SCAN's energies are single points at those structures, on a 5×5×5 mesh (interpolated from a coarser one) with that cutoff at 510 eV and a search for lower electronic and magnetic states, and are extrapolated from a smearing of 0.1 eV to none. PBEsol, RPBE and optB86b-vdW gave single points on the coarse mesh, with spin only where r²SCAN has moments and with those structures stretched to each one's own lattice, and take r²SCAN's correction for the mesh.", "definitions": "A solution energy is that of putting one guest atom in the crystal, and is positive where that costs energy. The guest comes from face-centred cubic Mn (not the measured α phase), begun antiferromagnetic, whose atoms' moments, in μB, are 3.7 in r²SCAN, 0.8 in PBEsol, 2.1 in RPBE and 1.3 in optB86b-vdW. A removed host atom goes to a reservoir at either of two limits. Each is where the host meets that pure element (hexagonal close-packed Hf; diamond) or, if that comes first, where the other element's vacancies cost nothing. Each method has its own limits, which are named as in r²SCAN. These are outer bounds, which ignore antisites, the host's other compounds and any that the guest would form. A relaxation volume is by how much the defect would swell a free crystal, from the cell's pressure. The strain energy is roughly what that swelling would take off the solution energy, and hasn't been taken off. A route's highest saddle includes the making of any vacancy, and so is its activation energy in equilibrium, along its easiest direction. Routes and sites that aren't listed aren't compared, and may be lower.", "known_errors": "These solution energies haven't been checked against measurements. Interstitials' barriers in compounds haven't been checked against measurements. In compounds, activation energies were on average 51% off the measured ones, and 9 of 10 were too high. That misses our mark for the values. In tests, a final mesh 1.6 times as dense moved 9 solution energies by 0.03 eV on average (0.9% of their size, and 0.06 eV at most). Cells of twice the size moved 15 solution energies by 0.05 eV on average (1.4% of their size, and 0.19 eV at most). VASP in our DFT code's place moved 9 solution energies by 0.01 eV on average (0.3% of their size, and 0.03 eV at most).", "doubts": ["Some of these results are doubtful; see the notes after them."], "host": {"name": "HfC", "structure": "rock salt", "space_group": "Fm-3m (225)", "r²SCAN lattice constants, Å": [4.641, 4.641, 4.641], "r²SCAN bulk modulus, GPa": 245, "supercell": "128 sites, at least 13.13 Å from their images", "formation energy, eV per atom": {"r²SCAN": -1.14, "PBEsol": -1.0, "RPBE": -0.97, "optB86b-vdW": -1.05}, "r²SCAN mean Bader charges, e": {"Hf": 2.07, "C": -2.07}, "r²SCAN chemical potentials, in eV from the pure elements'": {"Hf-rich (where C vacancies cost nothing)": {"Hf": -0.84, "C": -1.44}, "C-rich": {"Hf": -2.28, "C": 0.0}}}, "sites": {"on the Hf site": {"solution energy, eV": {"against pure Hf": {"r²SCAN": 3.65, "PBEsol": 3.84, "RPBE": 3.51, "optB86b-vdW": 3.75}, "Hf-rich (where C vacancies cost nothing)": {"r²SCAN": 2.81, "PBEsol": 3.05, "RPBE": 2.68, "optB86b-vdW": 3.07}, "C-rich": {"r²SCAN": 1.37, "PBEsol": 1.83, "RPBE": 1.56, "optB86b-vdW": 1.65}}, "agreement": "r²SCAN, PBEsol, RPBE and optB86b-vdW put its value against pure Hf from 3.51 to 3.84 eV, a spread of 9% of r²SCAN's value.", "in r²SCAN": {"guest's nearest atoms' distances, Å": {"C": [2.27, 2.27, 2.27, 2.27, 2.27, 2.28]}, "guest's Bader charge, e": 1.28, "guest's Bader volume, Å³": 9.4, "guest's moment, μB": 2.97, "relaxation volume, Å³": -5.5, "those distances in the perfect crystal, Å": {"C": [2.32, 2.32, 2.32, 2.32, 2.32, 2.32]}, "guest's distance from the site, Å": 0.0, "largest move of a host atom, Å": 0.05, "strain energy of the fixed cell, eV": 0.01, "atoms around the guest (x y z from it, Å)": "C 0.00 -2.27 0.00; C -2.27 0.00 0.00; C 0.00 0.00 2.27; C 0.00 0.00 -2.27; C 2.27 0.00 0.00; C 0.00 2.28 0.00; Hf -2.30 -2.30 0.00; Hf 2.31 -2.30 0.00; Hf 0.00 -2.30 -2.31; Hf -2.30 0.00 -2.30; Hf 0.00 -2.30 2.31; Hf -2.30 0.00 2.31; Hf 2.31 0.00 -2.30; Hf 2.31 0.00 2.30; Hf 0.00 2.31 2.30; Hf 0.00 2.31 -2.30; Hf 2.30 2.31 0.00; Hf -2.30 2.31 0.00"}}, "on the C site": {"solution energy, eV": {"against pure C": {"r²SCAN": 6.58, "PBEsol": 6.45, "RPBE": 6.23, "optB86b-vdW": 6.46}, "Hf-rich (where C vacancies cost nothing)": {"r²SCAN": 5.14, "PBEsol": 5.23, "RPBE": 5.11, "optB86b-vdW": 5.04}, "C-rich": {"r²SCAN": 6.58, "PBEsol": 6.45, "RPBE": 6.23, "optB86b-vdW": 6.46}}, "agreement": "r²SCAN, PBEsol, RPBE and optB86b-vdW put its value against pure C from 6.23 to 6.58 eV, a spread of 5% of r²SCAN's value.", "in r²SCAN": {"guest's nearest atoms' distances, Å": {"Hf": [2.31, 2.31, 2.31, 2.96, 2.96, 2.96], "C": [2.55, 2.55, 2.55]}, "guest's Bader charge, e": -0.47, "guest's Bader volume, Å³": 15.5, "guest's moment, μB": 3.0, "relaxation volume, Å³": 12.0, "those distances in the perfect crystal, Å": {"Hf": [2.32, 2.32, 2.32, 2.32, 2.32, 2.32]}, "guest's distance from the site, Å": 0.85, "largest move of a host atom, Å": 0.35, "strain energy of the fixed cell, eV": 0.07, "atoms around the guest (x y z from it, Å)": "Hf 0.59 0.59 -2.15; Hf -2.15 0.59 0.59; Hf 0.59 -2.15 0.59; C -1.76 0.51 -1.76; C 0.51 -1.76 -1.76; C -1.76 -1.76 0.51; Hf 0.48 2.88 0.48; Hf 0.48 0.48 2.88; Hf 2.88 0.48 0.48; Hf -1.79 -1.79 -1.79; C 0.50 2.83 -1.86; C 2.83 0.50 -1.86; C -1.86 2.83 0.50; C 2.83 -1.86 0.50; C -1.86 0.50 2.83; C 0.50 -1.86 2.83"}}, "added, as an interstitial": {"solution energy, eV": {"r²SCAN": 6.47, "PBEsol": 6.58, "RPBE": 6.26, "optB86b-vdW": 6.51}, "agreement": "r²SCAN, PBEsol, RPBE and optB86b-vdW put it from 6.26 to 6.58 eV, a spread of 5% of r²SCAN's value.", "in r²SCAN": {"form": "The guest lies off the sites, 2.0 Å from the nearest.", "guest's nearest atoms' distances, Å": {"C": [1.95, 1.95, 1.95, 1.96], "Hf": [2.36, 2.36, 2.36, 2.36]}, "guest's Bader charge, e": 0.65, "guest's Bader volume, Å³": 8.1, "guest's moment, μB": 2.34, "relaxation volume, Å³": 18.7, "atoms around the guest (x y z from it, Å)": "C -1.13 1.13 1.13; C 1.13 -1.13 1.13; C 1.13 1.13 -1.13; C -1.13 -1.13 -1.13; Hf -1.37 1.35 -1.37; Hf -1.37 -1.37 1.36; Hf 1.36 -1.37 -1.37; Hf 1.36 1.36 1.36", "strain energy of the fixed cell, eV": 0.17}}}, "compared": {"Hf-rich (where C vacancies cost nothing)": {"lowest of these sites": {"r²SCAN": "Hf site", "PBEsol": "Hf site", "RPBE": "Hf site", "optB86b-vdW": "Hf site"}, "each route's highest saddle over the guest on its lowest site, eV": {"as an interstitial": {"r²SCAN": 5.11, "PBEsol": 4.56, "RPBE": 4.78, "optB86b-vdW": 4.47}, "by Hf vacancies": {"r²SCAN": 12.35, "PBEsol": 11.88, "RPBE": 10.85, "optB86b-vdW": 12.16}, "by C vacancies": {"r²SCAN": 4.86, "PBEsol": 4.27, "RPBE": 4.47, "optB86b-vdW": 4.18}}, "lowest of these routes": {"r²SCAN": "by C vacancies", "PBEsol": "by C vacancies", "RPBE": "by C vacancies", "optB86b-vdW": "by C vacancies"}}, "C-rich": {"lowest of these sites": {"r²SCAN": "Hf site", "PBEsol": "Hf site", "RPBE": "Hf site", "optB86b-vdW": "Hf site"}, "each route's highest saddle over the guest on its lowest site, eV": {"as an interstitial": {"r²SCAN": 6.55, "PBEsol": 5.78, "RPBE": 5.9, "optB86b-vdW": 5.89}, "by Hf vacancies": {"r²SCAN": 10.91, "PBEsol": 10.66, "RPBE": 9.73, "optB86b-vdW": 10.74}, "by C vacancies": {"r²SCAN": 9.2, "PBEsol": 7.92, "RPBE": 7.83, "optB86b-vdW": 8.43}}, "lowest of these routes": {"r²SCAN": "as an interstitial", "PBEsol": "as an interstitial", "RPBE": "as an interstitial", "optB86b-vdW": "as an interstitial"}}}, "notes_on_the_results": {"doubts": ["The route by Hf vacancies has doubts, which its own record lists."]}, "run_times": ["r²SCAN relaxation of the perfect supercell, in our DFT code (128 atoms): 133 s on 16 vCPUs (AMD EPYC).", "r²SCAN single points at the full cutoff, on the fine mesh with a search for lower electronic states, and on the coarse mesh, in our DFT code (128 atoms): 768 s on 32 vCPUs (AMD EPYC).", "single points in PBEsol, RPBE, optB86b-vdW, in our DFT code (128 atoms): 260 s on 8 vCPUs (AMD EPYC).", "relaxations of a reference crystal or molecule in each functional, in our DFT code, 8 runs (2 to 8 atoms): 5 to 33 s each on 8 vCPUs (AMD EPYC).", "a search for single sites' forms with the learned potential PET-OMat-S 1.0, which only proposes structures, 2 runs (128 atoms): 125 to 127 s each on 4 vCPUs (AMD EPYC).", "r²SCAN relaxations of one site, in our DFT code, 2 runs (128 atoms): 804 to 2,848 s each on 8 vCPUs (AMD EPYC 9755).", "r²SCAN single points at the full cutoff, on the fine mesh with a search for lower electronic states, and on the coarse mesh, in our DFT code, 4 runs (128 to 129 atoms): 44 to 60 s each on one H100.", "single points in PBEsol, RPBE, optB86b-vdW, in our DFT code, 3 runs (128 to 129 atoms): 37 to 82 s each on one H100.", "a search for forms and paths with the learned potential PET-OMat-S 1.0, which only proposes structures (129 atoms): 631 s on 8 vCPUs (AMD EPYC).", "a stretch of the search for the lowest path, which is many r²SCAN relaxations and elastic bands, in our DFT code (129 atoms): 166 s on one H100."]}